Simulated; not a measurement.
{"formula": "Hf3Al3N", "space_group": "Fd-3m", "property": "dilute substitutional solute", "of": {"solute": "O", "on_the_site_of": "N"}, "method": {"name": "r²SCAN supercell, relaxed in a fixed cell and corrected for its strain", "program": "dft", "known_error": "In pure non-magnetic metals, plain r²SCAN missed 22 measured heats of solution by 0.13 eV on average and up to 0.5, 32 changes of volume by 0.6 Å³ and up to 3.8, with transition metals' the worst, and 18 bindings with a vacancy by 0.07 eV and up to 0.2, and all three heats at saturation were 0.3 to 0.7 eV too high; no compound was checked."}, "notes": ["One atom of O took the place of one of N in a supercell of 56 atoms that repeats every 8.6 Å, and the atoms were relaxed in the fixed cell.", "The values leave out spin–orbit coupling."], "structure": {"origin_choice": 2, "cell": {"a": 12.12}, "sites": [["Hf", "48f", 0.4406, 0.125, 0.125], ["Al", "16c", 0, 0, 0], ["Al", "32e", 0.2105, 0.2105, 0.2105], ["N", "16d", 0.5, 0.5, 0.5]], "relaxed_in": "r²SCAN", "starting_structure": "a calculated one from the Alexandria database"}, "values": {"replaces": "N", "heat_of_solution_from_its_element_eV": -5.01, "chemical_potential_of_the_replaced_atom_for_that_heat_from_its_element_eV": -3.4, "heat_of_solution_at_saturation_eV": 0.47, "change_of_volume_Å3_per_solute_atom": -0.6}, "ground_state": {"method": "r²SCAN", "program": "dft", "energy_above_hull_meV_per_atom": 37, "magnetic_order": "none"}, "notes_on_the_results": {"notes": ["Its heat of solution on N is −5.01 eV, counted from O₂ molecules, so dissolving it gives off heat. By these energies the host lies above a mixture of other phases, and so can't grow in equilibrium. The conditions that those would set stand in for its growth, with a chemical potential, counted from the element at 0 K, of −3.40 eV for N. At saturation the heat on N is 0.47 eV, with chemical potentials, counted from the elements at 0 K, of −5.48 eV for O and −3.40 eV for N, in equilibrium with solid HfAl₂ from the Materials Project, solid HfN from OQMD, solid Hf₃AlN from the Materials Project and solid HfO₂ from the Materials Project. That heat depends on how stable solid HfN really is, for which only a predicted structure was used. The higher the heat at saturation, the less dissolves there. The other elements' sites weren't calculated, and may be cheaper. The host lies 37 meV per atom above its competing phases of other formulas, and is taken as level with them for the chemical potentials, which is a convention: setting them by the host and some of those phases could move a heat by many times that much.", "Relaxing moves the nearest atoms: 6 Hf by 0.03 Å outwards. The O stays on the site, and as nearest neighbours has 6 Hf at 2.29 Å. By the cell's stress and the host's bulk modulus, each atom of O would shrink the crystal by 0.6 Å³, or 4% of a mean atom's volume. This state has no moments, and no run started with one on the solute.", "No site between the atoms was calculated. The cell was relaxed again after the O had been pushed 0.3 Å off its place, so that no symmetry could hold it. That gained no more than 0.02 eV. A lower form may still have been missed. Zero-point motion and the entropy of vibrations are left out."]}, "run_times": {"this_property": ["Choice of a supercell: 3 s on 16 vCPUs (Intel Xeon).", "r²SCAN single point (28 atoms, 400 k-points): 3.5 min on 4 vCPUs (Intel Xeon Platinum 8175M).", "r²SCAN single point, 3 runs: from 29 s (28 atoms, 400 k-points) to 1.9 min (56 atoms, 200 k-points) on 16 vCPUs (AMD EPYC), summing to 2.8 min.", "r²SCAN relaxation in a fixed cell, 3 runs (56 atoms, 25 k-points): from 27 s (3 steps) to 84 s (5 steps) on 16 vCPUs (AMD EPYC), summing to 2.5 min.", "Together these used 99 vCPU-minutes.", "Its runs, timed or not, include those on the perfect crystal, but not any shared ones behind its elements' energies and its competing phases."]}}